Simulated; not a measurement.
{"formula": "Ti4Ni2O", "space_group": "Fd-3m", "property": "the elastic constants, and the bulk, shear and Young's moduli", "method": {"name": "small strains, starting from the crystal as relaxed in rVV10", "program": "VASP 6.6.1", "run_in": "rVV10", "as_run": ["VASP strained the relaxed crystal, in rVV10."], "in_general": "The cell is strained slightly along each independent direction, its atoms are relaxed, and the elastic constants are read from the stresses, in the ground state's own method and magnetic order. The moduli are Hill's means for a dense polycrystal at 0 K. They say how a perfect crystal gives at first, and nothing of when it yields or breaks. Our DFT code, VASP or ABINIT gives the forces and stresses, and our own scripts fit the constants to them. Outside our DFT code they also relax the atoms, and they correct VASP's stress for its cutoff."}, "notes": ["VASP strained the relaxed crystal, in rVV10."], "caution": "Some of these results are doubtful; see the notes after them.", "structure": {"origin_choice": 2, "cell": {"a": 11.372}, "sites": [["Ti", "16c", 0, 0, 0], ["Ti", "48f", 0.4421, 0.125, 0.125], ["Ni", "32e", 0.2118, 0.2118, 0.2118], ["O", "16d", 0.5, 0.5, 0.5]], "relaxed_in": "rVV10", "starting_structure": "a measured one from the Crystallography Open Database"}, "values": {"bulk_modulus_in_GPa": null, "shear_modulus_in_GPa": null, "Young's_modulus_in_GPa": null}, "notes_on_the_results": {"notes": ["Stiffness: no reliable result. A strained cell lies 0.9 meV per atom lower than it would if its stress were linear in the strain, so the stresses give no reliable elastic constants. That can happen where a strain lets an open shell's orbitals or spins settle into another state, or where the crystal is near an instability.", "A linear fit to the stresses all the same gives, in GPa, C₁₁ = 264, C₁₂ = 124, C₄₄ = 63.6 (atoms relaxed under strains of about 2%). Hill's mean of those gives a bulk modulus of 170 GPa and a shear modulus of 66.2 GPa. These numbers may be far off, and don't count as results."]}, "run_times": {"this_calculation": ["The learned potential PET-OMat, finite-difference Hessian to precondition DFT's relaxation, 3 runs (28 atoms): 10 to 12 s each on 4 vCPUs (AMD EPYC), summing to 33 s.", "VASP, rVV10 relaxation in a fixed cell for the elastic constants, 3 runs (28 atoms, 7×7×7 k-mesh, spin-polarised): from 49 min (3 steps) to 5.4 h (10 steps) on 32 vCPUs, summing to 9.8 h.", "Together these used 313 vCPU-hours."]}}